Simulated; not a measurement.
{"formula": "In2(HPO3)3", "space_group": "P6_3/m", "property": "spin–orbit splittings at the band edges", "method": {"name": "r²SCAN with spin–orbit coupling", "program": "dft", "known_error": "In our tests on 11 semiconductors with no atom heavier than tellurium, r²SCAN's split-off energies were typically 5% under the measured ones (in Carrier and Wei, arXiv:cond-mat/0403409), while its gaps are usually too narrow, and its spin splittings have had only one test against measurement (Sakano et al., arXiv:1205.3005)."}, "notes": ["The bands, and so the gap, were made self-consistent with spin–orbit coupling, with no atom moved.", "The crystal has an inversion, which with time reversal keeps every level twofold, so no band's spins are split.", "Coordinates of k are in the reciprocal axes of the conventional cell.", "The remaining notes are on the crystal's structure and ground state.", "The gap in r²SCAN is typically 20 to 30% too narrow, by our tests."], "structure": {"cell": {"a": 8.318, "c": 7.731}, "sites": [["In", "4f", "1/3", "2/3", 0.0432], ["H", "6h", 0.0293, 0.1863, 0.25], ["P", "6h", 0.3483, 0.0404, 0.25], ["O", "6h", 0.1301, 0.5073, 0.25], ["O", "12i", 0.1508, 0.7292, 0.5844]], "relaxed_in": "r²SCAN", "starting_structure": "a measured one from the Crystallography Open Database"}, "values": {"r²SCAN_gap_without_the_coupling_eV": 5.45, "r²SCAN_gap_with_the_coupling_eV": 5.45, "valence_top_at": "near k = (0.08, 0.42, 0)", "conduction_bottom_at": "Γ", "valence_spin_splitting_meV": 0, "valence_spin_splitting_coefficient_α_eV_Å": 0, "conduction_spin_splitting_meV": 0, "conduction_spin_splitting_coefficient_α_eV_Å": 0}, "ground_state": {"method": "r²SCAN", "program": "dft", "energy_above_hull_meV_per_atom": 0, "magnetic_order": "none"}, "notes_on_the_results": {"notes": ["Without the coupling, neither edge is a threefold level that lies clear of the other bands, so no split-off energy is given."]}, "run_times": {"this_property": ["r²SCAN+SOC single point with band energies (34 atoms, 3×3×3 k-mesh, with a search for the band edges over many further k-points): 25 s on 16 vCPUs (AMD EPYC)."]}}